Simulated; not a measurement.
{"formula": "KC4N3", "space_group": "P-1", "property": "relaxed structure and formation energy", "method": {"name": "r²SCAN", "program": "dft", "known_error": "On compounds other than oxides and halides in our tests, it missed measured formation enthalpies by 0.06 eV per atom and volumes by 1.6% on average. Its competing phases and elements may have used any of our builds. Put on one zero, their energies agreed within 0.13 meV per atom in nine of ten, but about one magnetic run in fifty ended in another state."}, "notes": ["A learned potential took the relaxation's first steps, and DFT finished it. No distortion of lower symmetry was looked for, except any that an order of spins or orbitals brings, so the crystal may be unstable against one.", "The hull is built from a list of measured and predicted phases of these elements, in the same method. Most of those were relaxed by a learned potential and then loosely by DFT, which in a few left the potential's cell as it was.", "A label such as C1 counts that element's sites, in the structure's order.", "The formation energy is relative to bcc K, graphite and N₂ molecules.", "Our list of phases has no other structure of this formula, so none was compared.", "The gap in r²SCAN is typically 20 to 30% too narrow, by our tests."], "structure": {"cell": {"a": 3.851, "b": 8.705, "c": 8.831, "alpha": 75.38, "beta": 87.81, "gamma": 90.58}, "sites": [["K", "2i", 0.2149, 0.3269, 0.1996], ["C", "2i", 0.342, 0.0324, 0.8003], ["C", "2i", 0.3347, 0.3114, 0.8032], ["C", "2i", 0.4218, 0.1921, 0.7295], ["C", "2i", 0.4249, 0.7661, 0.4218], ["N", "2i", 0.2786, 0.8985, 0.8546], ["N", "2i", 0.2639, 0.4139, 0.8611], ["N", "2i", 0.2972, 0.7316, 0.5476]], "relaxed_in": "r²SCAN", "before_relaxation": {"source": "a calculated one from the Materials Project", "space_group": "P-1", "cell": {"a": 3.997, "b": 8.77, "c": 9.141, "alpha": 74.84, "beta": 84.42, "gamma": 88.8}, "sites": [["K", "2i", 0.2185, 0.3281, 0.201], ["C", "2i", 0.3139, 0.0343, 0.7922], ["C", "2i", 0.3277, 0.3102, 0.8026], ["C", "2i", 0.3991, 0.1934, 0.7251], ["C", "2i", 0.4461, 0.7634, 0.4246], ["N", "2i", 0.2474, 0.8997, 0.8431], ["N", "2i", 0.2707, 0.4115, 0.8642], ["N", "2i", 0.3168, 0.7281, 0.5499]]}}, "values": {"formation_energy_eV_per_atom": 0.086, "energy_above_hull_meV_per_atom": 278, "cohesive_energy_eV_per_atom": 5.62, "band_gap_eV": 4.18, "gap_is_direct": true, "least_direct_gap_eV": 4.18, "density_g_per_cm3": 1.5, "volume_Å3_per_atom": 17.89, "magnetic_order": "none", "dimensions_of_bonding": 3, "is_polar": false, "nearest_neighbours_Å": {"C–N": 1.16, "C–C": 1.4, "K–N": 2.86}, "neighbours": {"K": "7 N at 2.86 to 2.94 Å", "C1, C2 and C4": "1 N at 1.16 Å and 1 C at 1.40 Å (N–C–C 178 to 180°)", "C3": "3 C at 1.40 Å", "N1 and N3": "1 C at 1.16 Å and 2 K at 2.86 to 2.92 Å", "N2": "1 C at 1.16 Å and 3 K (2 at 2.89 and 1 at 2.94 Å)"}, "shortest_distances_of_other_pairs_Å": {"K–K": 3.85}, "lowest_mixture_of_other_formulas": [{"formula": "KC2N3", "space_group": "P2_1/c", "share_of_atoms": 0.75, "formation_energy_eV_per_atom": -0.256, "structure_is_from": "the Materials Project"}, {"formula": "C", "share_of_atoms": 0.25}], "energy_above_that_mixture_meV_per_atom": 278}, "notes_on_the_results": {"notes": ["No moments survive from a start with parallel spins.", "The band gap is direct, at a point near k = (0, 0.08, −0.42). The valence bands are as high at a point near k = (0.02, 0.11, −0.26), to within 0.01 eV. Here k is in the reciprocal axes of the conventional cell."]}, "run_times": {"relaxation_and_ground_state": ["r²SCAN single point, 2 runs (16 atoms): 7 s (36 k-points, spin-polarised) and 10 s (160 k-points) on 16 vCPUs (AMD EPYC).", "r²SCAN relaxation (16 atoms, 36 k-points, 7 steps): 11 s on 16 vCPUs (AMD EPYC).", "r²SCAN single point with band energies, 2 runs (16 atoms, 48 k-points): 7 s (bands at 30 k-points) and 10 s (bands at 100 k-points) on 16 vCPUs (AMD EPYC).", "Together these used 12 vCPU-minutes."]}}